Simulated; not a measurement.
{"formula": "C10H12Br4Cl2CuN2O", "space_group": "P-1", "property": "magnetic ground state among collinear orders", "method": {"name": "r²SCAN+rVV10", "program": "dft", "known_error": "On insulators without a U in our tests, it told rightly whether a magnet has a net moment or is an antiferromagnet in 124 of 135, missed measured ordered moments by 0.4 μB on average, and gave an order to 9 of 22 that really have none. Its competing phases and elements may have used any of our builds. Put on one zero, their energies agreed within 0.13 meV per atom in nine of ten, but about one magnetic run in fifty ended in another state."}, "notes": ["The moments are spins alone, and a site's is that within a sphere whose radius is about 0.4 of its atom's shortest bond.", "A label such as Br1 counts that element's sites, in the structure's order.", "r²SCAN binds monovalent Cu in halides too weakly against divalent Cu and the metal, by 0.3 to 0.5 eV for each Cu atom in our tests against measurement. So it makes the real CuCl, CuBr and CuI unstable, and halides with less Cu too stable.", "Without a U, the gap in r²SCAN+rVV10 of a compound with moments on an open d shell can be several times too narrow."], "caution": "Some of these results are doubtful; see the notes after them.", "values": {"magnetic_order": "ferromagnetic", "kind_of_order_is_decided_in_this_method": false, "net_moment_μB_per_formula_unit": 1.0, "magnetisation_T": 0.027, "site_moments_μB": {"Cu": 0.51, "Br1": 0.05, "Br2": 0.1, "Br3": 0.08, "Br4": 0.07}}, "structure": {"cell": {"a": 6.705, "b": 9.431, "c": 13.861, "alpha": 100.55, "beta": 89.81, "gamma": 93.37}, "sites": [["N", "2i", 0.0476, 0.112, 0.3806], ["N", "2i", 0.1922, 0.7326, 0.0564], ["H", "2i", 0.0341, 0.9846, 0.6414], ["H", "2i", 0.0088, 0.462, 0.3813], ["H", "2i", 0.1781, 0.7793, 0.6686], ["H", "2i", 0.1433, 0.5654, 0.2252], ["H", "2i", 0.1783, 0.6398, 0.0887], ["H", "2i", 0.2057, 0.8575, 0.1956], ["H", "2i", 0.1831, 0.6106, 0.9167], ["H", "2i", 0.2419, 0.8316, 0.8392], ["H", "2i", 0.2775, 0.074, 0.9477], ["H", "2i", 0.2772, 0.0059, 0.4305], ["H", "2i", 0.316, 0.49, 0.168], ["H", "2i", 0.3434, 0.4699, 0.4614], ["Cu", "2i", 0.2751, 0.2987, 0.7495], ["C", "2i", 0.0319, 0.7668, 0.6346], ["C", "2i", 0.0731, 0.3641, 0.3937], ["C", "2i", 0.2123, 0.8598, 0.1179], ["C", "2i", 0.1998, 0.7192, 0.9588], ["C", "2i", 0.2269, 0.1099, 0.4223], ["C", "2i", 0.2415, 0.9846, 0.0795], ["C", "2i", 0.2314, 0.8415, 0.918], ["C", "2i", 0.2526, 0.9762, 0.9783], ["C", "2i", 0.2593, 0.3681, 0.4378], ["C", "2i", 0.3358, 0.2394, 0.452], ["O", "2i", 0.1791, 0.515, 0.1603], ["Br", "2i", 0.0254, 0.7466, 0.3543], ["Br", "2i", 0.3202, 0.3472, 0.9212], ["Br", "2i", 0.3742, 0.0562, 0.7197], ["Br", "2i", 0.3831, 0.5311, 0.7175], ["Cl", "2i", 0.2663, 0.1494, 0.157], ["Cl", "2i", 0.4378, 0.7603, 0.4911]], "relaxed_in": "r²SCAN+rVV10", "starting_structure": "a measured one from the Crystallography Open Database"}, "ground_state": {"method": "r²SCAN+rVV10", "program": "dft", "energy_above_hull_meV_per_atom": 200}, "notes_on_the_results": {"notes": ["The lowest orders that were compared lie within 1 meV per magnetic atom of each other, so in this method the crystal would order only below about 10 K, if at all, unless other pairs of spins couple more strongly.", "Its volume ends 6% smaller than in the measured structure from which it began. The calculation leaves out thermal and zero-point expansion.", "The magnetic order is undecided, since the lowest states are too close to rank with confidence. One of them has opposed spins and no net moment, and the values are for another.", "This is the lowest state found from 17 collinear starts. With the full k-points, and relaxed only where that promised a gain, the best other state, in which the share of Cu–Cu pairs that are opposed is none at 6.71 Å, none at 8.73 Å and all at 8.91 Å, lies within 0.1 meV per Cu of it."]}}